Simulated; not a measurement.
{"formula": "NaLiMnTe2", "space_group": "P3m1", "property": "relaxed structure and formation energy", "method": {"name": "r²SCAN+rVV10", "program": "dft"}, "notes": ["A learned potential took the relaxation's first steps, and DFT finished it. No distortion of lower symmetry was looked for, except any that an order of spins or orbitals brings, so the crystal may be unstable against one.", "The values with spin–orbit coupling rest on a further run, with no atom moved and the spins started along c. All the others leave it out.", "The hull is built from a list of measured and predicted phases of these elements, in the same method. Most of those were relaxed by a learned potential and then loosely by DFT, which in a few left the potential's cell as it was.", "In our tests the cohesive energies of 22 transition metals missed by 0.4 eV per atom on average, and a compound carries its elements' errors in proportion.", "A label such as Te1 counts that element's sites, in the structure's order.", "Our list of phases has no other structure of this formula, so none was compared.", "A non-collinear magnetic order, of which none was calculated, may be lower.", "Its gap is called direct or indirect in the zone of the magnetic cell, which is twice as large as the crystal's primitive cell and folds its bands.", "Without a U, the gap in r²SCAN+rVV10 of a compound with moments on an open d shell can be several times too narrow.", "With spin–orbit coupling a gap in r²SCAN+rVV10 is usually too narrow, so it needn't be nearer the real one than the gap without.", "r²SCAN+rVV10 can choose the wrong magnetic order, or give one to a crystal that really has none."], "structure": {"cell": {"a": 4.523, "c": 7.513}, "sites": [["Na", "1a", 0, 0, 0], ["Li", "1b", "1/3", "2/3", 0.3365], ["Mn", "1c", "2/3", "1/3", 0.5923], ["Te", "1b", "1/3", "2/3", 0.7204], ["Te", "1c", "2/3", "1/3", 0.2347]], "relaxed_in": "r²SCAN+rVV10", "before_relaxation": {"source": "a calculated one, made by putting other elements into a structure from the Materials Project or the Crystallography Open Database and relaxing it with the learned potential PET-OMat", "space_group": "P3m1", "cell": {"a": 4.564, "c": 7.655}, "sites": [["Na", "1a", 0, 0, 0], ["Li", "1b", "1/3", "2/3", 0.3411], ["Mn", "1c", "2/3", "1/3", 0.5891], ["Te", "1b", "1/3", "2/3", 0.7144], ["Te", "1c", "2/3", "1/3", 0.2389]]}}, "values": {"formation_energy_eV_per_atom": -0.936, "energy_above_hull_meV_per_atom": 0, "cohesive_energy_eV_per_atom": 3.18, "band_gap_eV": 1.81, "gap_is_direct": false, "least_direct_gap_eV": 2.08, "density_g_per_cm3": 4.24, "volume_Å3_per_atom": 26.62, "magnetic_order": "antiferromagnetic", "kind_of_order_is_decided_in_this_method": true, "net_moment_μB_per_formula_unit": 0.0, "formation_energy_with_spin_orbit_eV_per_atom": -0.929, "band_gap_with_spin_orbit_eV": 1.66, "dimensions_of_bonding": 3, "is_polar": true, "nearest_neighbours_Å": {"Mn–Te": 2.69, "Li–Te": 2.72, "Na–Te": 3.15}, "neighbours": {"Na": "6 Te (3 at 3.15 and 3 at 3.35 Å) [NaTe₆ octahedron, angles 85 to 92°]", "Li": "4 Te (3 at 2.72 and 1 at 2.88 Å) and 3 Mn at 3.24 Å [LiTe₄ tetrahedron, angles 106 to 112°]", "Mn": "4 Te (1 at 2.69 and 3 at 2.78 Å) and 3 Li at 3.24 Å [MnTe₄ tetrahedron]", "Te1": "3 Mn at 2.78 Å, 1 Li at 2.88 Å and 3 Na at 3.35 Å", "Te2": "1 Mn at 2.69 Å, 3 Li at 2.72 Å and 3 Na at 3.15 Å"}, "shortest_distances_of_other_pairs_Å": {"Na–Li": 3.63}, "lowest_mixture_of_other_formulas": [{"formula": "Na2MnTe2", "space_group": "Ibam", "share_of_atoms": 0.5, "formation_energy_eV_per_atom": -0.93, "structure_is_by_analogy": true}, {"formula": "Li2Te", "space_group": "Fm-3m", "share_of_atoms": 0.3, "formation_energy_eV_per_atom": -1.178, "structure_is_from": "the Materials Project"}, {"formula": "MnTe", "space_group": "P4/nmm", "share_of_atoms": 0.2, "formation_energy_eV_per_atom": -0.568, "structure_is_from": "our own calculations"}], "energy_above_that_mixture_meV_per_atom": -4}, "notes_on_the_results": {"notes": ["Through its 6 Te, Na shares edges with 6 Na, 3 Li and 3 Mn, and corners with 6 Li and 6 Mn. Through its 4 Te, Li shares edges with 3 Na and 3 Mn, and corners with 6 Na and 6 Li (Li–Te–Li 112°). Through its 4 Te, Mn shares edges with 3 Na and 3 Li, and corners with 6 Na and 6 Mn (Mn–Te–Mn 109°).", "The formation energy is relative to bcc Na, bcc Li, antiferromagnetic δ-Mn (lower in r²SCAN+rVV10 than its usual form) and trigonal Te.", "The MnTe in the mixture lies 12 meV per atom below its usual form, which is in space group P6_3/mmc (COD 1537607).", "The relaxed crystal is itself among the listed phases, one built by analogy with a form of NaLiMnS₂."], "on_the_method": {"known_error": "On compounds with a large volume per atom in our tests, it missed measured formation enthalpies by 0.06 eV per atom and volumes by 1.7% on average. Its competing phases and elements may have used any of our builds. Put on one zero, their energies agreed within 0.13 meV per atom in nine of ten, but about one magnetic run in fifty ended in another state."}}, "run_times": {"relaxation_and_ground_state": ["r²SCAN+rVV10 single point, 8 runs (spin-polarised): from 5 s (10 atoms, 36 k-points, light settings) to 38 s (10 atoms, 144 k-points) on 4 vCPUs, summing to 2.0 min.", "r²SCAN+rVV10 relaxation, 2 runs (spin-polarised, 5 steps): 19 s (5 atoms, 75 k-points) and 33 s (10 atoms, 36 k-points) on 4 vCPUs (Intel Xeon).", "r²SCAN+rVV10 single point with band energies (10 atoms, 144 k-points, bands at 65 k-points, spin-polarised): 3 s on one H100 GPU.", "r²SCAN+rVV10 single point with band energies, 2 runs (10 atoms, spin-polarised): 18 s (24 k-points, bands at 14 k-points) and 40 s (144 k-points, bands at 10 k-points) on 4 vCPUs (Intel Xeon 6975P-C).", "r²SCAN+rVV10+SOC single point with band energies (10 atoms, 24 k-points, bands at 14 k-points): 12 s on 16 vCPUs (AMD EPYC).", "r²SCAN+rVV10+SOC single point with band energies (10 atoms, 24 k-points, with a search for the band edges over many further k-points): 3 s on one H100 GPU.", "Together these used 19 vCPU-minutes and 7 s of an H100."]}}